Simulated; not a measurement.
{"material": "amorphous SiO₂/largely crystalline HfO₂ with an oxide layer of 75% P and 25% La", "family": "dipole layers between amorphous silica and largely crystalline hafnia", "design": {"dopant": "La", "codopant": "P", "share": 75}, "added_cations_1e14_per_cm2": {"La": 1.81, "P": 5.44}, "method": "Learned potentials made this structure. NEP89 quenched the two films, and PET-MAD relaxed them, and then, with every mass set to 25 u, melted the middle of the stack at 5000 K, held it at 3200 K for 4.5 ps, cooled it to 1400 K in 9 ps and then to 100 K, and relaxed it. r²SCAN at 500 eV (PAW, Γ point, dipole correction) then relaxed it for up to 12 steps, towards 0.12 eV/Å. Atoms tagged 0 stayed where the potentials put them, and those tagged 2 moved as one body. The undoped stacks' and crystalline oxides' values were calculated beforehand in the DFT code, with the same PAW files. A threshold shift is the vacuum step of a blank, which is the same stack with a layer of HfO₂, less this stack's. In trials with P alone, no chain of bonds joined the silica to the hafnia in 3 of 16 cells. The shift of such a cell is that of two separate faces with the oxide between them, and not of a bonded gate stack.", "check_against_measurements": "This method missed its check: for six elements, differences between mean shifts were 0.32 V off, where 0.25 was allowed and predicting no change gives 0.44. That supports a large change's direction, and not its size. The other quantities are unchecked. No measured shift was compared for P.", "limits": "There is no silicon channel, gate metal or fixed charge, and the layer was put at the interface by hand. The potentials have no explicit long-range electrostatics. PET-MAD's energies favour large dipoles more than r²SCAN's do, so it probably exaggerates differences between layers. The slab's free faces can set its gap. The melt's height is fixed by an assumed volume for each oxide, which the added thickness mostly repeats.", "note": "This is one small glass. Its step scatters from glass to glass by 0.6 to 1.2 V, depending on the layer, so only the mean of many is a prediction. A state's shares are as the DFT code divides it among the atoms, and another division would give other shares.", "zero_of_the_shifts": "The blank only adds HfO₂ to HfO₂, which should shift nothing, yet its vacuum step lies 0.26 ± 0.05 V from that of the stack with no layer, for an unknown cause. So the zero of these shifts is unsure by about that much, and those from the blank were mostly more negative than the measured ones.", "threshold_shift_of_all_cells_V": {"mean": -0.51, "standard_error": 0.103, "cells": 127, "mean_from_the_stack_with_no_layer": -0.246}, "r2SCAN": {"vacuum_step_hafnia_less_silica_eV": 0.644, "slab_gap_eV": 3.564, "highest_filled_state_shares": {"O": 0.93, "Si": 0.0, "Hf": 0.06, "P": 0.0, "La": 0.0}, "lowest_empty_state_shares": {"O": 0.73, "Si": 0.25, "Hf": 0.0, "P": 0.0, "La": 0.02}, "threshold_shift_V": -2.266, "largest_force_left_eV_per_angstrom": 0.092, "dopants": {"La": {"effective_coordination_number": 5.15, "oxygen_bond_angstrom": 2.404, "share_of_its_oxygens_on_Si": 0.09, "share_of_its_oxygens_on_Hf": 0.36}, "P": {"effective_coordination_number": 3.95, "oxygen_bond_angstrom": 1.539, "share_of_its_oxygens_on_Si": 0.0, "share_of_its_oxygens_on_Hf": 0.7}}, "Si_O_Si_bridges": 48, "oxygens_on_one_Si": 0, "O_O_bonds": 0}, "structure_from_the_learned_potentials": {"cell_angstrom": [10.5, 10.5, 30.0], "elements": "O Si O Si O O O Si Si Si Si O O O O O O O Si O O O O O O O O Si Si O O O Si Si Si Si O O O O O Si O Si Si O O Si O O O Si Si Si O O Si O O O O O O O O O O Si Si O O Si O O O O Hf O Hf O Hf O O O O O O O Hf O O O O Hf O Hf Hf Hf Hf Hf O O O O O O O O Hf Hf O O O O O O O O Hf Hf O O Hf O Hf O O Hf O Hf O Hf O O Hf O Hf O Hf Hf O Hf O O O O O O O P O O O P O O O O O O La O P P P O O O La P", "tags": "11100011011101111000110011011101001011001111000111100000000100000100000112211211111112122112122122112222121111211122211212222222211211212212112211111111111111111111111111", "positions_angstrom": [[8.356, 5.418, 12.053], [3.446, 2.253, 11.948], [6.485, 2.368, 9.922], [8.991, 2.382, 6.31], [5.299, 9.043, 7.209], [9.316, 6.219, 5.224], [2.425, 1.202, 12.662], [8.889, 0.854, 11.463], [4.609, 7.704, 7.792], [2.138, 4.863, 11.327], [6.348, 2.416, 11.523], [1.76, 0.155, 10.332], [9.418, 9.768, 7.572], [10.374, 1.356, 11.904], [7.153, 5.298, 9.741], [2.99, 6.279, 11.301], [4.379, 5.146, 9.475], [3.86, 3.095, 8.097], [1.38, 1.75, 6.669], [6.755, 5.609, 5.217], [2.98, 3.782, 12.221], [4.528, 7.697, 9.433], [10.026, 8.776, 5.223], [5.055, 3.831, 5.958], [6.352, 3.951, 12.024], [8.733, 1.112, 9.876], [8.08, 2.36, 7.664], [4.394, 6.439, 10.461], [9.801, 5.831, 11.413], [9.95, 7.318, 11.997], [10.437, 7.407, 7.422], [7.66, 1.675, 12.206], [5.292, 5.45, 5.89], [2.692, 6.386, 6.241], [2.717, 0.994, 9.347], [8.342, 5.941, 8.85], [5.663, 6.391, 11.507], [9.675, 5.714, 9.788], [0.071, 2.704, 6.582], [8.96, 0.892, 5.606], [1.987, 4.341, 9.778], [1.249, 0.448, 11.838], [0.619, 5.019, 11.882], [10.097, 8.794, 11.448], [9.948, 10.167, 6.073], [8.339, 5.241, 7.409], [8.464, 3.611, 5.391], [7.505, 1.546, 8.923], [8.801, 9.757, 11.735], [0.818, 9.46, 12.298], [5.012, 1.881, 12.288], [4.161, 2.634, 6.575], [5.199, 0.071, 7.724], [8.218, 5.172, 5.79], [0.951, 0.298, 6.071], [2.693, 2.35, 5.904], [10.4, 7.28, 5.791], [2.547, 5.174, 7.334], [3.906, 0.121, 8.702], [10.312, 8.715, 9.834], [8.208, 7.57, 8.691], [5.4, 6.366, 7.257], [3.919, 6.022, 5.207], [6.625, 0.3, 8.432], [1.715, 1.569, 8.232], [3.382, 2.072, 10.35], [4.995, 1.237, 6.598], [9.597, 8.398, 8.421], [3.162, 4.442, 8.662], [3.12, 7.67, 7.135], [1.366, 6.71, 5.389], [6.892, 5.326, 11.344], [2.326, 5.583, 14.942], [1.802, 9.767, 24.789], [1.803, 6.27, 24.793], [5.387, 6.286, 21.142], [4.144, 4.649, 20.731], [1.8, 2.767, 24.789], [6.601, 9.629, 19.263], [0.166, 6.315, 21.099], [4.029, 0.71, 20.605], [2.906, 9.695, 21.114], [1.047, 2.641, 17.897], [7.91, 2.789, 21.054], [5.75, 1.005, 19.393], [4.207, 4.52, 22.78], [5.392, 7.933, 19.184], [9.457, 4.525, 22.778], [2.953, 8.018, 24.365], [7.253, 0.53, 15.085], [10.491, 9.812, 21.068], [9.46, 8.017, 22.78], [4.262, 4.564, 16.894], [2.95, 1.018, 24.362], [6.728, 1.02, 22.976], [1.37, 6.177, 19.376], [0.367, 9.768, 23.26], [5.618, 6.269, 23.264], [3.94, 8.078, 20.691], [9.329, 8.11, 20.579], [9.454, 1.024, 22.777], [1.482, 4.52, 22.975], [9.493, 9.772, 24.728], [9.491, 2.772, 24.729], [10.463, 4.727, 19.029], [9.495, 6.269, 24.735], [5.437, 9.638, 21.086], [3.577, 10.161, 18.574], [10.1, 8.277, 16.975], [9.257, 4.454, 20.685], [6.732, 4.521, 22.974], [0.23, 4.613, 16.137], [8.09, 10.006, 20.523], [5.542, 4.56, 19.341], [4.203, 1.019, 22.779], [7.054, 6.269, 24.792], [4.244, 9.77, 24.737], [4.634, 2.616, 15.352], [9.554, 3.513, 17.635], [8.199, 1.02, 24.361], [7.937, 8.019, 19.004], [4.244, 6.267, 24.733], [8.203, 8.018, 24.364], [1.487, 8.019, 22.973], [2.95, 4.517, 24.363], [7.051, 2.771, 24.79], [6.734, 8.018, 22.975], [5.614, 2.77, 23.263], [7.053, 9.768, 24.79], [9.432, 1.119, 20.693], [2.86, 6.246, 20.77], [5.615, 9.768, 23.264], [0.051, 2.806, 21.169], [8.15, 6.252, 20.824], [0.364, 2.77, 23.26], [3.532, 2.366, 17.704], [8.201, 4.52, 24.363], [1.478, 1.019, 22.973], [6.635, 2.824, 19.507], [0.366, 6.27, 23.264], [5.039, 2.767, 21.071], [6.716, 6.325, 19.406], [4.209, 8.025, 22.782], [4.241, 2.769, 24.732], [1.351, 9.385, 17.391], [0.545, 7.121, 15.694], [9.352, 9.946, 16.122], [8.119, 4.529, 16.253], [8.014, 4.393, 18.917], [2.312, 2.764, 18.68], [6.027, 2.784, 17.325], [6.471, 6.211, 17.311], [6.58, 5.912, 14.908], [4.609, 3.107, 16.794], [8.742, 1.915, 16.342], [1.934, 5.995, 17.358], [9.012, 1.997, 18.91], [2.62, 7.932, 18.99], [8.523, 7.059, 16.252], [10.44, 7.629, 18.86], [4.314, 6.523, 15.845], [3.581, 8.489, 16.713], [8.179, 0.433, 16.299], [1.236, 5.743, 15.99], [2.778, 9.064, 17.888], [2.458, 1.816, 19.852], [2.616, 4.172, 19.287], [7.414, 10.482, 17.54], [6.945, 2.814, 14.884], [7.477, 5.956, 16.159]]}, "structure_after_r2SCAN": {"cell_angstrom": [10.5, 10.5, 30.0], "elements": "O Si O Si O O O Si Si Si Si O O O O O O O Si O O O O O O O O Si Si O O O Si Si Si Si O O O O O Si O Si Si O O Si O O O Si Si Si O O Si O O O O O O O O O O Si Si O O Si O O O O Hf O Hf O Hf O O O O O O O Hf O O O O Hf O Hf Hf Hf Hf Hf O O O O O O O O Hf Hf O O O O O O O O Hf Hf O O Hf O Hf O O Hf O Hf O Hf O O Hf O Hf O Hf Hf O Hf O O O O O O O P O O O P O O O O O O La O P P P O O O La P", "tags": "11100011011101111000110011011101001011001111000111100000000100000100000112211211111112122112122122112222121111211122211212222222211211212212112211111111111111111111111111", "positions_angstrom": [[8.353, 5.341, 12.019], [3.444, 2.235, 11.96], [6.467, 2.385, 9.85], [8.991, 2.382, 6.31], [5.299, 9.043, 7.209], [9.316, 6.219, 5.224], [2.425, 1.173, 12.649], [8.89, 0.856, 11.434], [4.609, 7.704, 7.792], [2.146, 4.864, 11.346], [6.325, 2.414, 11.445], [1.76, 0.127, 10.327], [9.418, 9.768, 7.572], [10.377, 1.344, 11.869], [7.141, 5.307, 9.723], [3.006, 6.278, 11.303], [4.385, 5.158, 9.452], [3.86, 3.095, 8.097], [1.38, 1.75, 6.669], [6.755, 5.609, 5.217], [2.997, 3.771, 12.206], [4.52, 7.704, 9.426], [10.026, 8.776, 5.223], [5.055, 3.831, 5.958], [6.282, 3.946, 11.94], [8.744, 1.107, 9.84], [8.08, 2.36, 7.664], [4.396, 6.44, 10.45], [9.79, 5.809, 11.406], [9.871, 7.307, 11.965], [10.437, 7.407, 7.422], [7.658, 1.712, 12.113], [5.292, 5.45, 5.89], [2.692, 6.386, 6.241], [2.709, 0.984, 9.356], [8.342, 5.941, 8.85], [5.676, 6.412, 11.472], [9.675, 5.702, 9.773], [0.071, 2.704, 6.582], [8.96, 0.892, 5.606], [1.998, 4.351, 9.784], [1.244, 0.423, 11.839], [0.622, 5.025, 11.867], [10.07, 8.784, 11.445], [9.948, 10.167, 6.073], [8.339, 5.241, 7.409], [8.464, 3.611, 5.391], [7.508, 1.542, 8.911], [8.781, 9.762, 11.698], [0.799, 9.437, 12.286], [5.021, 1.842, 12.224], [4.161, 2.634, 6.575], [5.199, 0.071, 7.724], [8.218, 5.172, 5.79], [0.951, 0.298, 6.071], [2.693, 2.35, 5.904], [10.4, 7.28, 5.791], [2.547, 5.174, 7.334], [3.906, 0.121, 8.702], [10.314, 8.706, 9.826], [8.208, 7.57, 8.691], [5.4, 6.366, 7.257], [3.919, 6.022, 5.207], [6.625, 0.3, 8.432], [1.715, 1.569, 8.232], [3.359, 2.068, 10.352], [4.995, 1.237, 6.598], [9.597, 8.398, 8.421], [3.162, 4.442, 8.662], [3.12, 7.67, 7.135], [1.366, 6.71, 5.389], [6.884, 5.322, 11.332], [2.178, 5.483, 14.538], [1.584, 9.677, 24.414], [1.585, 6.18, 24.419], [5.174, 6.196, 20.77], [3.928, 4.571, 20.361], [1.583, 2.677, 24.415], [6.404, 9.539, 18.893], [-0.035, 6.255, 20.697], [3.826, 0.62, 20.229], [2.705, 9.606, 20.713], [0.87, 2.56, 17.478], [7.704, 2.681, 20.661], [5.56, 0.917, 19.0], [3.989, 4.43, 22.405], [5.192, 7.833, 18.8], [9.239, 4.435, 22.404], [2.735, 7.928, 23.99], [7.082, 0.411, 14.714], [10.291, 9.703, 20.687], [9.243, 7.927, 22.406], [4.018, 4.492, 16.571], [2.732, 0.928, 23.987], [6.51, 0.93, 22.602], [1.162, 6.102, 18.98], [0.149, 9.678, 22.885], [5.4, 6.179, 22.889], [3.739, 7.985, 20.313], [9.137, 8.014, 20.203], [9.236, 0.934, 22.402], [1.264, 4.43, 22.6], [9.276, 9.682, 24.353], [9.274, 2.682, 24.355], [10.275, 4.635, 18.652], [9.277, 6.179, 24.361], [5.229, 9.551, 20.696], [3.4, 10.082, 18.178], [9.99, 8.174, 16.544], [9.053, 4.346, 20.313], [6.514, 4.431, 22.599], [0.064, 4.516, 15.695], [7.888, 9.936, 20.139], [5.322, 4.482, 18.966], [3.986, 0.929, 22.405], [6.836, 6.179, 24.418], [4.026, 9.68, 24.363], [4.393, 2.588, 14.974], [9.392, 3.404, 17.283], [7.981, 0.93, 23.987], [7.725, 7.917, 18.674], [4.026, 6.177, 24.358], [7.986, 7.928, 23.989], [1.269, 7.929, 22.599], [2.732, 4.427, 23.989], [6.833, 2.681, 24.416], [6.516, 7.928, 22.601], [5.396, 2.68, 22.889], [6.835, 9.678, 24.416], [9.245, 1.013, 20.319], [2.647, 6.161, 20.372], [5.397, 9.678, 22.89], [-0.152, 2.719, 20.796], [7.945, 6.136, 20.462], [0.146, 2.68, 22.886], [3.33, 2.26, 17.319], [7.984, 4.43, 23.988], [1.26, 0.929, 22.598], [6.402, 2.743, 19.156], [0.148, 6.18, 22.889], [4.821, 2.678, 20.683], [6.52, 6.23, 19.051], [3.991, 7.935, 22.408], [4.023, 2.679, 24.357], [1.209, 9.284, 16.95], [0.365, 7.023, 15.194], [9.199, 9.832, 15.699], [7.964, 4.424, 15.913], [7.82, 4.271, 18.552], [2.112, 2.669, 18.297], [5.797, 2.719, 16.944], [6.303, 6.107, 16.93], [6.449, 5.77, 14.529], [4.372, 3.045, 16.427], [8.575, 1.789, 15.972], [1.703, 5.961, 16.937], [8.894, 1.894, 18.529], [2.446, 7.845, 18.578], [8.373, 6.941, 15.886], [10.237, 7.55, 18.435], [4.145, 6.447, 15.498], [3.45, 8.418, 16.318], [8.022, 0.307, 15.916], [1.055, 5.654, 15.556], [2.625, 8.976, 17.49], [2.245, 1.712, 19.459], [2.417, 4.077, 18.89], [7.279, 10.349, 17.16], [6.752, 2.735, 14.647], [7.322, 5.848, 15.798]]}, "run_times": ["melt and quench of 2 cells with the learned potential PET-MAD, 64 runs (170 atoms): 2,454 to 5,757 s each on 4 vCPUs (AMD EPYC, Intel Xeon).", "r²SCAN relaxation, 128 runs (170 atoms): 108 to 1,222 s each on 16 vCPUs (AMD EPYC, Intel Xeon).", "HSE06 single point, 4 runs (170 atoms): 408 to 921 s each on 16 vCPUs (AMD EPYC, Intel Xeon)."]}